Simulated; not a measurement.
{"formula": "Sc3Mg3PtSi2", "space_group": "P-62m", "property": "relaxed structure and formation energy", "method": {"name": "r²SCAN", "program": "dft", "known_error": "On alloys and other crystals with few anions or none in our tests, it missed measured formation enthalpies by 0.05 eV per atom and volumes by 1.5% on average. Its competing phases and elements may have used any of our builds. Put on one zero, their energies agreed within 0.13 meV per atom in nine of ten, but about one magnetic run in fifty ended in another state."}, "notes": ["A learned potential took the relaxation's first steps, and DFT finished it. No distortion of lower symmetry was looked for, except any that an order of spins or orbitals brings, so the crystal may be unstable against one.", "The values with spin–orbit coupling rest on a further run, with no atom moved. All the others leave it out.", "The hull is built from a list of measured and predicted phases of these elements, in the same method. Most of those were relaxed by a learned potential and then loosely by DFT, which in a few left the potential's cell as it was.", "In our tests the cohesive energies of 22 transition metals missed by 0.4 eV per atom on average, and a compound carries its elements' errors in proportion.", "The states at the Fermi level are averaged over about 0.1 eV.", "The formation energy is relative to hcp Sc (ferromagnetic in r²SCAN, unlike the real metal; the moments lower that metal by about 40 meV per Sc atom), hcp Mg, fcc Pt and diamond Si.", "Our list of phases has no other structure of this formula, so none was compared."], "values": {"formation_energy_eV_per_atom": -0.748, "energy_above_hull_meV_per_atom": 0, "cohesive_energy_eV_per_atom": 4.33, "band_gap_eV": 0.0, "states_at_fermi_level_per_eV_per_atom": 0.26, "unenhanced_sommerfeld_coefficient_mJ_per_K2_per_mol_of_atoms": 0.62, "density_g_per_cm3": 4.48, "volume_Å3_per_atom": 18.89, "magnetic_order": "none", "formation_energy_with_spin_orbit_eV_per_atom": -0.744, "band_gap_with_spin_orbit_eV": 0.0, "states_at_fermi_level_with_spin_orbit_per_eV_per_atom": 0.26, "dimensions_of_bonding": 3, "is_polar": false, "nearest_neighbours_Å": {"Mg–Pt": 2.65, "Mg–Si": 2.67, "Sc–Pt": 2.89}, "neighbours": {"Sc": "1 Pt at 2.89 Å, 4 Si at 2.91 Å, 6 Mg (2 at 3.10 and 4 at 3.23 Å) and 4 Sc at 3.63 Å", "Mg": "2 Pt at 2.65 Å, 2 Si at 2.67 Å, 2 Mg at 2.97 Å and 6 Sc (2 at 3.10 and 4 at 3.23 Å)", "Pt": "6 Mg at 2.65 Å and 3 Sc at 2.89 Å", "Si": "3 Mg at 2.67 Å and 6 Sc at 2.91 Å"}, "lowest_mixture_of_other_formulas": [{"formula": "Mg3Pt", "space_group": "P6_3cm", "share_of_atoms": 0.444, "formation_energy_eV_per_atom": -0.62, "structure_is_from": "the Materials Project"}, {"formula": "Sc5Si3", "space_group": "P6_3/mcm", "share_of_atoms": 0.444, "formation_energy_eV_per_atom": -0.81, "structure_is_from": "the Materials Project"}, {"formula": "ScSi", "space_group": "Cmcm", "share_of_atoms": 0.111, "formation_energy_eV_per_atom": -0.87, "structure_is_from": "the Materials Project"}], "energy_above_that_mixture_meV_per_atom": -16}, "structure": {"cell": {"a": 6.962, "c": 4.05}, "sites": [["Sc", "3f", 0.4157, 0, 0], ["Mg", "3g", 0.7534, 0, 0.5], ["Pt", "1a", 0, 0, 0], ["Si", "2d", "1/3", "2/3", 0.5]], "relaxed_in": "r²SCAN", "before_relaxation": {"source": "a guess, made by putting other elements into another crystal's structure, and relaxing or resizing it with learned potentials", "space_group": "P-62m", "cell": {"a": 6.942, "c": 4.071}, "sites": [["Sc", "3f", 0.4146, 0, 0], ["Mg", "3g", 0.7545, 0, 0.5], ["Pt", "1a", 0, 0, 0], ["Si", "2d", "1/3", "2/3", 0.5]]}}, "notes_on_the_results": {"notes": ["The relaxed crystal is itself among the listed phases, one built by analogy with a form of Sc₃PtAl₃Si₂.", "No lower state came from starting with parallel spins."]}, "run_times": {"relaxation_and_ground_state": ["The learned potential PET-MAD, first guess at the structure, which DFT may not use (9 atoms): 12 s on 4 vCPUs (Intel Xeon).", "r²SCAN single point, 5 runs (9 atoms): from 10 s (225 k-points, light settings) to 19 s (588 k-points) on 4 vCPUs (AMD EPYC), summing to 74 s.", "r²SCAN relaxation (9 atoms, 243 k-points, 4 steps): 19 s on 4 vCPUs (AMD EPYC).", "r²SCAN single point with band energies (9 atoms, 360 k-points, bands at 134 k-points): 9 s on 16 vCPUs (AMD EPYC).", "r²SCAN single point with density of states (9 atoms, 175 k-points, 1,400-point k-mesh for the density of states): 15 s on 4 vCPUs (AMD EPYC).", "r²SCAN+SOC single point with density of states (9 atoms, 175 k-points, 1,400-point k-mesh for the density of states): 19 s on 16 vCPUs (AMD EPYC).", "Together these used 15 vCPU-minutes."]}}